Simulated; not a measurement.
{"formula": "SrCaCuO2Br2", "space_group": "I4mm", "property": "magnetic ground state among collinear orders", "method": {"name": "r²SCAN+rVV10", "program": "dft", "known_error": "On insulators without a U in our tests, it told rightly whether a magnet has a net moment or is an antiferromagnet in 124 of 135, missed measured ordered moments by 0.4 μB on average, and gave an order to 9 of 22 that really have none. Its competing phases and elements may have used any of our builds. Put on one zero, their energies agreed within 0.13 meV per atom in nine of ten, but about one magnetic run in fifty ended in another state."}, "notes": ["The moments are spins alone, and a site's is that within a sphere whose radius is about 0.4 of its atom's shortest bond.", "Without a U, the gap in r²SCAN+rVV10 of a compound with moments on an open d shell can be several times too narrow."], "caution": "Some of these results are doubtful; see the notes after them.", "values": {"magnetic_order": "antiferromagnetic", "kind_of_order_is_decided_in_this_method": true, "net_moment_μB_per_formula_unit": 0.0, "site_moments_μB": {"Cu": [0.5, -0.5]}, "list_of_orders": [{"order": "the ground state's order (spins opposed in all of the Cu–Cu pairs at 3.90 Å)", "energy_meV_per_magnetic_atom": -80}, {"order": "parallel spins (0.1 μB on Cu)", "energy_meV_per_magnetic_atom": 0}, {"order": "no moments", "energy_meV_per_magnetic_atom": 7.9}]}, "structure": {"cell": {"a": 3.904, "c": 17.301}, "sites": [["Sr", "2a", 0, 0, 0], ["Ca", "2a", 0, 0, 0.1856], ["Cu", "2a", 0, 0, 0.6001], ["O", "4b", 0, 0.5, 0.0995], ["Br", "2a", 0, 0, 0.418], ["Br", "2a", 0, 0, 0.7673]], "relaxed_in": "r²SCAN+rVV10", "starting_structure": "a calculated one from the Open Quantum Materials Database"}, "ground_state": {"method": "r²SCAN+rVV10", "program": "dft", "energy_above_hull_meV_per_atom": 7}, "notes_on_the_results": {"notes": ["By their coarse meshes of k-points, the list's energies can be several meV off.", "Spins are opposed in all of the Cu–Cu pairs at 3.90 Å and in none at 5.52 Å. The spins form alternating (110) layers, 2.8 Å apart. The pairs that O bridges at over 140° are Cu–O–Cu at 3.90 Å (179°), all opposed.", "This is the lowest state found from seven collinear starts. The list's distances and energies, per Cu, are from rougher runs with fewer k-points, on the structure relaxed from parallel spins. With the two compared states relaxed and with the full k-points, this state lies 81 meV per Cu below the state without moments. In the list, the states at 0 and +7.9 are metals."]}}